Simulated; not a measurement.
{"material": "amorphous Al₆₆Ge₂₅Ti₉ oxide", "family": "silicate glasses and oxynitrides", "design": {"base": "Al", "second": "Ti", "second_percent": 9, "third": "Ge", "third_percent": 25, "fourth": null, "fourth_percent": 0, "nitrogen": 0}, "nominal_atomic_percent": {"Al": 24.72, "Ge": 9.36, "O": 62.55, "Ti": 3.37}, "method": "The learned potential PET-MAD-S 1.6 cooled 6 melts of about 98 atoms (starting temperature 2900 to 3700 K) at 65 to 82 K/ps, with its pressure corrected to DFT's, to 45% of their starting temperature, and then to 300 K in a few ps. r²SCAN+rVV10 then relaxed each glass's atoms and volume at 0 K. Springs kept the hot anions from pairing. So fast a quench leaves more disorder than a real glass has, and the composition may really crystallise or unmix. VASP then calculated the cells in r²SCAN+rVV10 at one k-point, without spin. A cell counts as relaxed if no force is over 0.15 eV/Å. A learned potential proposes how the ions follow a strain or a field, and directions in which it slides are pinned. That can leave one cell's modulus a fifth too high. The moduli are Voigt's averages, an upper bound. Neighbours are counted within 1.32 times the cation's usual distance to its three nearest anions, and their means are over the cations. The mean bond length averages each kind of bond's median. The formation energy is from the elements' crystals and molecules, whose runs had their own cutoff and k-meshes, with no correction. The electrons' responses are plain r²SCAN's. The spectrum is of independent electrons on a finer mesh, with the empty bands raised by HSE06's shift. Tauc's line is fitted where α is 30,000 to 200,000 per cm, and no gap is given where it ends well below the cells' lowest transitions. The index is at 633 nm, from ε∞ in a finite field, with that spectrum's dispersion.", "check_against_measurements": {"summary": "Against measurements on dense films and bulk glasses of oxides and oxynitrides, this method's mean error, and its root-mean-square error in a change, were: density 1% low and 5% (45 cases); Young's modulus 18% low and 21% (29 cases); index 1% high and 3% (34 cases); dielectric constant κ 3% low and 37% (76 cases); Tauc gap 13% low and 23% (31 cases, and 1 with no value). Over amorphous materials of all sorts, they were 1% high and 2% for 50 bond lengths, and 1% high and 13% for 53 coordination numbers. No formation energy or thermal conductivity was compared.", "properties": {"density": {"bar": "met", "least_change_taken_as_resolved": "12%"}, "Young's modulus": {"bar": "missed, with an error in a change of 21% (23% among films), against a bar of 11% and 64% for predicting no change", "least_change_taken_as_resolved": "26%"}, "refractive index": {"bar": "missed, with an error in a change of 4.1% among films, against a bar of 3.5% and 19% for predicting no change", "least_change_taken_as_resolved": "7%"}, "dielectric constant κ": {"bar": "missed, with an error in a change of 37% (45% among films), against a bar of 15% and 90% for predicting no change", "least_change_taken_as_resolved": "57%"}, "Tauc gap": {"bar": "missed, with an error in a change of 23%, against a bar of 9% and 39% for predicting no change", "least_change_taken_as_resolved": "26%"}, "mean bond length": {"bar": "missed, with an error in a change of 2.7% among films, against a bar of 2% and 22% for predicting no change", "least_change_taken_as_resolved": "4%"}, "mean coordination number": {"bar": "missed, with an error in a change of 13% (15% among films), against a bar of 10% and 69% for predicting no change", "least_change_taken_as_resolved": "17%"}}}, "density_g_per_cm3": {"mean": 3.693, "standard_error": 0.042, "cells": 6}, "youngs_modulus_gpa": {"mean": 133.758, "standard_error": 5.011, "cells": 6}, "refractive_index": {"mean": 1.764, "standard_error": 0.013, "cells": 4}, "static_dielectric_constant": {"mean": 9.65, "standard_error": 0.302, "cells": 4}, "tauc_gap_ev": {"mean": 4.837, "standard_error": 0.024, "cells": 4}, "mean_coordination": {"mean": 4.708, "standard_error": 0.047, "cells": 6}, "mean_bond_length_angstrom": {"mean": 1.825, "standard_error": 0.005, "cells": 6}, "formation_energy_ev_per_atom": {"mean": -2.802, "standard_error": 0.01, "cells": 6}, "reuss_lower_bound_on_youngs_modulus_gpa": 124.053, "neighbours": {"Al": {"O": {"number": 4.75, "median_distance_angstrom": 1.825}}, "Ge": {"O": {"number": 4.418, "median_distance_angstrom": 1.791}}, "O": {"Al": {"number": 1.869, "median_distance_angstrom": 1.825}, "Ge": {"number": 0.664, "median_distance_angstrom": 1.791}, "Ti": {"number": 0.284, "median_distance_angstrom": 1.908}}, "Ti": {"O": {"number": 5.2, "median_distance_angstrom": 1.908}}}, "spectrum": {"note": "Near and below the gap it includes the defect states that so fast a quench leaves.", "photon_energy_ev": [3.8, 4.3, 4.8, 5.3, 5.8, 6.3, 6.8, 7.3, 7.8], "epsilon_2": [0.004, 0.004, 0.033, 0.157, 0.577, 1.18, 1.321, 1.575, 1.72]}, "notes_on_the_results": {"remarks": ["HSE06's highest filled and lowest empty levels at Γ, which may be a defect's, lie 3.70, 4.18, 4.82, 4.60 eV apart in the cells. It puts the six levels on each side of the gap 1.32 eV further apart, on average, than r²SCAN does.", "Tauc's line is fitted to the cells' mean r²SCAN spectrum of independent electrons, raised by that much, where α is 30,000 to 200,000 cm⁻¹. α first reaches 10,000 cm⁻¹ at 5.10 eV and 100,000 cm⁻¹ at 5.90 eV.", "The cells' own indices are 1.752, 1.802, 1.751, 1.752, and those cells' mean density is 3.643 g/cm³."]}, "run_times": ["melt and quench on the learned potential PET-MAD-S 1.6 (with VASP's single points, to correct its pressure), 6 runs (96 to 99 atoms): 6,180 to 8,028 s each on 4 vCPUs (AMD EPYC).", "r²SCAN+rVV10 relaxation in VASP, 6 runs (96 to 99 atoms): 370 to 1,055 s each on 16 vCPUs (AMD EPYC, Intel Xeon).", "r²SCAN response to a field in VASP, 4 runs (96 to 99 atoms): 960 to 1,598 s each on 16 vCPUs (AMD EPYC, Intel Xeon).", "r²SCAN+rVV10 force constants in VASP, 4 runs (96 to 99 atoms): 955 to 1,182 s each on 16 vCPUs (AMD EPYC, Intel Xeon).", "r²SCAN+rVV10 elastic constants in VASP, 6 runs (96 to 99 atoms): 1,337 to 1,658 s each on 16 vCPUs (AMD EPYC, Intel Xeon).", "HSE06 levels in VASP, 4 runs (96 to 99 atoms): 138 to 175 s each on 16 vCPUs (AMD EPYC, Intel Xeon).", "r²SCAN optical spectrum in VASP, 4 runs (96 to 99 atoms): 481 to 824 s each on 16 vCPUs (AMD EPYC, Intel Xeon)."]}